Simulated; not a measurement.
{"formula": "AgCd2AlTe4", "space_group": "I-42m", "property": "point defect", "of": {"defect": "N on Te's site"}, "method": {"name": "DD-RSH-CAM supercell at one k-point, with the atoms held where r²SCAN+rVV10 left them after a search in PBEsol, and corrected for its size", "program": "VASP 6.6.1, with our DFT code for the band gap and the permittivities, and pydefect 0.10.1 for the correction", "known_error": "Four deep acceptors' levels were 0.4 to 1.2 eV deeper than measured."}, "notes": ["Charges from +1 to −1 were calculated, in a supercell of 48 atoms whose images lie 11.9 Å apart. There, at one mean-value k-point, away from Γ, VASP relaxed eight defect structures with PBEsol, and then, with r²SCAN+rVV10, the best at each charge that the defect held. A relaxation stops, often at its first step in the second functional, once it is predicted to gain under 4 meV more in the first or 8 meV in the second, and that gain is counted. One that runs out of steps may have up to 50 meV left. The size correction (after Kumagai and Oba) uses a static permittivity of 9.9 to 10.2 by axis.", "VASP then ran DD-RSH-CAM on four of the defect's structures and on the perfect cell, with the atoms held. Those are the states that were stable in r²SCAN or might become so, and the hybrid hasn't tested any other charge. The valence-band top is the perfect cell's highest level, moved by r²SCAN's step from its k-point to the true top, and the gap of 2.2 eV is DD-RSH-CAM's by our DFT code. These values leave out spin–orbit coupling, which narrows the ground state's gap by 0.20 eV. DD-RSH-CAM's share of exact exchange falls from 100% at short range to 13% at long range, which is the inverse of the crystal's electronic permittivity, and is half way between at 0.4 Å.", "Only the nearest neighbours are listed, so longer bonds may be left out.", "A shallow level's depth isn't the hybrid's own, since the model takes its mass and permittivity from the study in r²SCAN.", "The remaining notes are on the crystal's structure and ground state.", "r²SCAN+rVV10 puts Cu's and Ag's filled d levels too high, so such a compound's gap is typically 0.6 to 1.1 eV too narrow, and can close.", "With spin–orbit coupling a gap in r²SCAN+rVV10 is usually too narrow, so it needn't be nearer the real one than the gap without."], "structure": {"cell": {"a": 6.43, "c": 12.526}, "sites": [["Ag", "2a", 0, 0, 0], ["Cd", "4d", 0, 0.5, 0.25], ["Al", "2b", 0, 0, 0.5], ["Te", "8i", 0.2391, 0.2391, 0.3825]], "relaxed_in": "r²SCAN+rVV10", "starting_structure": "a calculated one, made by putting other elements into a structure from the Materials Project or the Crystallography Open Database and relaxing it with the learned potential PET-OMat"}, "values": {"host_band_gap_eV": 2.23, "stable_charges": [0, -1], "transition_levels": [{"charges": "0/-1", "above_valence_band_eV": 0.06, "below_conduction_band_eV": 2.17, "kind": "shallow acceptor"}]}, "ground_state": {"method": "r²SCAN+rVV10", "program": "our DFT code", "energy_above_hull_meV_per_atom": 1, "magnetic_order": "none"}, "notes_on_the_results": {"notes": ["As the Fermi level rises through the gap, the defect's charge goes from 0 to −1. (0/−1) is shallow: no deeper state of its hole was found, and a hydrogen-like model with a calculated band mass of 0.42 free-electron masses binds it by roughly 0.056 eV. No positive state was found to be stable in the gap (though the crossing (+1/−1) lies only 0.02 eV inside the valence band).", "Counting from the valence-band top, the study from r²SCAN+rVV10's energies, in HSE06's gap of 1.8 eV, has (0/−1) shallow, about 0.056 eV from the valence-band top by a hydrogen-like model.", "At a charge of −1, it has 1 Al at 1.81 Å, 2 Cd at 2.21 Å and 1 Ag at 2.26 Å, where Te had 1 Al at 2.63 Å, 1 Ag at 2.79 Å and 2 Cd at 2.82 Å, and lies 0.3 Å off the site, and one Ag atom has moved 0.9 Å towards the defect's site.", "These further numbers aren't settled. Another state at a charge of 0 isn't counted, since some of the charge is in a band. If it is counted, then by DD-RSH-CAM's own states, at +1, 0 and −1, (0/−1) lies 0.20 eV above the valence-band top. The energy of so spread a hole depends on the cell. At its one k-point, the perfect crystal's highest filled level lies 0.20 eV below the valence-band top, and the hole gains up to 0.21 eV by exchange with itself."]}, "run_times": {"this_property": ["Our DFT code, r²SCAN DFPT permittivity and Born charges with their ground state (8 atoms, 5×5×5 k-mesh, further k-points of its own for the field's response): 2.3 min on 4 vCPUs (Intel Xeon 6975P-C).", "Our DFT code, RPA@r²SCAN dielectric matrix at one q-point with its ground state (8 atoms, 4 k-points, 1,080 empty bands, 150 eV screening cutoff): 22 s on 16 vCPUs (AMD EPYC).", "Our DFT code, DD-RSH-CAM single point (8 atoms, 75 k-points): 68 s on 16 vCPUs (Intel Xeon).", "Our DFT code, DD-RSH-CAM's screened stand-in single point with band energies (8 atoms, 75 k-points, bands at 1 k-point): 83 s on 16 vCPUs (AMD EPYC).", "Our DFT code, r²SCAN single point, 2 runs (8 atoms): 5 s (32 k-points) and 8 s (147 k-points) on 4 vCPUs.", "Our DFT code, r²SCAN single point with band energies, 3 runs (8 atoms): from 6 s (32 k-points, bands at 3 k-points) to 9 s (75 k-points, bands at 4 k-points) on 4 vCPUs, summing to 24 s.", "Our DFT code, HSE06 single point with band energies (8 atoms, 75 k-points, bands at 1 k-point): 62 s on 16 vCPUs (AMD EPYC).", "Our DFT code, r²SCAN DFPT Γ-point phonons, permittivity and Born charges with their ground state (8 atoms, 5×5×5 k-mesh, further k-points of its own for the field's response): 63 s on 16 vCPUs (AMD EPYC).", "pydefect, finite-size charge corrections, 9 runs: 2 to 3 s each on 4 vCPUs, summing to 21 s.", "Its runs, timed or not, include those on the perfect crystal, and the semilocal search for the defect's structures."]}}